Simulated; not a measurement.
{"film": "amorphous In–Ga–Zn oxide (In:Ga:Zn = 1:3:2)", "defect": "a proton", "series": "Protons in whole cells of amorphous In–Ga–Zn oxides, from film to film", "method": "Plane-wave PAW DFT in our DFT code, at the one k-point (¼, ¼, ¼) and at the film's own fixed lattice. r²SCAN found the structures, with the middle of a smooth cutoff at 330 eV in the searches and then at 540 eV. HSE06, DD-PBE0 and HISS are single points at those structures, at 510 eV. DD-PBE0 has 1/ε∞ = 0.294 of exact exchange, by the film's calculated ε∞, and HISS is a double range-separated hybrid. An even number of electrons was relaxed without spin, and then tested for a lower magnetic state in r²SCAN, but not in the hybrids. \"HSE06, relaxed\" has each structure converged again in HSE06. The search alone was at the k-point (½, ½, ½). A site is named by the metals about its O in the perfect film. The proton was relaxed from three starts on every O, and from more on the lower ones, with no anneal of the film. The hydride was relaxed in holes throughout the cell, and again about the lowest. A minimum or a hop wasn't kept if its atoms that move over 0.5 Å are 20 or more, and form a chain across the cell, and so join their own images. A glass can relax for good when it's disturbed. So at low or limiting minima the defect was undone and the film relaxed, and any gain of over 0.05 eV was added back there, and at each minimum that is nearer to that film than to the first. That test can miss a gain, so a low site may still owe some of its depth to one. It can also find a gain that a form hadn't taken, which puts that form too high. H⁻ was also searched at a few single sites of the same cell, at (¼, ¼, ¼) and with its hops. The lowest of those forms count too where, after tests for a chain and for a gain, they lie clearly under the others in r²SCAN or in a hybrid's single point. At −1, H was also searched throughout the cell as a hydroxyl beside two electrons that metals trap, mostly by drawing two metals together as the O between them made way. That search was at (¼, ¼, ¼), and passed over any form whose undoing left the glass itself lower. Each such form has its own correction for images. It had no hops, so how fast it arises is unknown. The table's energies are r²SCAN single points at 540 eV on the search's structures. An O's lowest minimum may also be one that the search for hops came upon, and the low sites were searched hardest. The cell's lowest were relaxed again at 540 eV. A linear fit of ours, of the hybrids' energies to interatomic distances, then picked any further minima of charge +1 that a hybrid might put under the lowest, and up to three of those were converged too. One was passed over if it lay in another relaxed film, or if its own or a neighbour's undoing showed a gain in r²SCAN, or by that fit one of over half its depth in a hybrid. No value is the fit's. A formation energy has the Fermi level at the same method's conduction edge, with the atoms at rest, counts O from ½O₂ and H from ½H₂, and has Kumagai and Oba's correction for a charge's images, as the mean over the cell's converged structures at that charge. The level is the Fermi level at which the lowest forms that were found at the two charges tie, wherever they lie in the cell. It's counted from that edge, so one in the gap is negative. Lengths, charges and harmonic wavenumbers are r²SCAN's. In, Ga and Zn count as bonded to O within 2.65, 2.35 and 2.5 Å, and to H within 2.45, 2.2 and 2.25. A bond to O is broken or made if it passes that by 0.15 Å on both sides.", "film's_making": "The film is modelled by 8 cubic, periodic and stoichiometric cells of 168 atoms, with no surface and no hydrogen of their own. A learned potential cooled each from a melt, at 10 K/ps from 1,900 to 700 K, at no pressure. r²SCAN relaxed the cells to zero pressure, though a cube keeps a shear stress of about 1 GPa, and aged them: it put a vacancy (neutral, and +2) or a proton at each O, or a hydride beside each metal atom, relaxed, undid that and relaxed again, and kept any form that was over 0.04 eV lower with no O–O or metal–metal bond. A wider search can still find lower ones. A sputtered or ALD film isn't made so, and its structure may differ.", "known_errors": "In six cells of different compositions, r²SCAN's search for the proton went on with more starts at every O and about 70% more hops, which lowered the lowest site in one, by 0.06 eV. An anneal by a learned potential, of 32 ps at up to 900 K, then led to a deeper site in two, by 0.12 and 0.18 eV (9 and 15% of the long-range barrier), or in all six, by up to 0.5, if changes that span the cell count. None of those cells was of lowered density. Some of a site's depth in a hybrid may be a gain of the film's that r²SCAN lacks. The remaining tests were of defects at single sites in such films. Forms in five compositions were relaxed again in cells eight times as large, in r²SCAN at the lower cutoff and with no new search. Some bare vacancies then gave their electrons to the band, and fell by 0.4 to 1.5 eV (30% of r²SCAN's gap or more), so the small cell can hold forms that a film wouldn't. They were all three neutral ones whose filled level lay within 0.3 eV of the conduction edge, three of 13 from there to 0.7, and seven of nine at +1 within 0.6, but none of 13 deeper forms. With electrons kept at the defect, 39 levels moved by 0.05 eV (root mean square; 4% of that gap), and 81 formation energies by 0.06, but 20 others, in which more than five atoms move over 0.5 Å, by 0.18 (15%). At the same structures, 16 r²SCAN levels differed in VASP by 0.04 eV, and 40 formation energies by 0.07 (root mean squares; 3 and 5% of the gap). From each method's conduction edge, 29 levels lay on average 0.57 eV higher in r²SCAN than in the RPA with G₀W₀'s edge, and 0.40 higher in HSE06 (19 and 14% of G₀W₀'s gap). DD-PBE0's and HISS's differed from the RPA's by 2 and 5% of it (root mean squares), though their gaps are 17% wider. Those tests were made before the hydroxyl was searched at −1. With about twice the starts its energy stayed within 0.05 eV at 17 of 24 sites, fell at six, by up to 0.3 eV (about 25% of r²SCAN's gap), and rose at one, by 0.4. A site then also starts from the whole cell's other minima, which lowered about one in eight, by a median of 0.3 eV and up to 1.2. Others may be missed by as much. In cells eight times as large, 20 forms with two electrons trapped beside one H were relaxed again too. Five of the nine whose filled level lay over r²SCAN's conduction edge or within 0.3 eV of it gave them to the band, but none of 11 deeper ones. With their electrons kept, their levels moved by 0.05 eV (root mean square; 3% of r²SCAN's gap). With the hydroxyl, 13 r²SCAN levels differed in VASP by 0.02 eV (2% of the gap), and 11 lay on average 0.57 eV over the RPA's, HSE06's 0.36 over, DD-PBE0's 0.04 under and HISS's 0.06 over (19, 12, 1 and 2% of G₀W₀'s gap). The correction for images puts its whole charge at the H, which by a model of two point charges lowers its level by about 0.02 eV.", "lab_check": "We found no measured thermodynamic level or formation energy of this defect in an amorphous film, so those and their trends with composition are unchecked. r²SCAN and HSE06 make H a shallow donor in crystalline ZnO, In₂O₃ and β-Ga₂O₃, as H or muonium is observed to be, while DD-PBE0 and HISS put its (+1/−1) level 0.3 eV under β-Ga₂O₃'s conduction edge. In dense amorphous InGaZnO₄ each method makes the lowest H⁺ stabler than the lowest H⁻ up to the conduction edge, in all eight cells, and in HSE06 no neutral atom was stable at any of 58 sites, as measured carriers and muons imply. A hydroxyl beside two trapped electrons, which was searched after that check, is stabler than the cell's lowest H⁺ at the edge in one of them in DD-PBE0 and HISS, and in none in r²SCAN or HSE06. With no bar set, H⁻'s filled level there (at the 50 or so sites where it stood out from the valence band) was on average 27% shallower in HSE06 than a measured state that grows with H but may be OH's, and 3 to 6% deeper in HISS and DD-PBE0. Five of hydrogen's harmonic wavenumbers in crystalline ZnO and In₂O₃ were 5.3% from measured ones in r²SCAN (root mean square, with the stretches' anharmonicity taken out), which just misses our bar of 5%. HSE06's gap of amorphous InGaZnO₄ is 21% under measured ones, and DD-PBE0's and HISS's are 8 to 9% over.", "cell": {"name": "cell 2", "atoms": "In12 Ga36 Zn24 O96", "side_Å": 12.81, "film's_density_g/cm³": 5.48, "defects_per_cm³": "5e+20"}, "table_in_r²SCAN": {"columns": "the O and its metals; and at its lowest minimum, H's distances to that O and to the next in Å, the furthest move of an atom of the film in Å, and the energy. Energies are in eV, over the table's lowest.", "rows": ["72 InGaZn 0.972 2.27 1.4 0.91", "73 Ga2Zn 0.975 2.29 0.6 0.98", "74 InGa2 1.002 1.85 0.4 1.14", "75 InGaZn2 1.015 1.64 1.5 1.07", "76 Ga2Zn 0.982 2.42 0.3 1.27", "77 Ga3 0.976 2.15 0.8 0.91", "78 InZn3 0.967 2.34 0.6 0.37", "79 InGa2 1.000 1.78 0.3 1.05", "80 InGaZn 1.031 1.53 0.3 0.68", "81 Ga2Zn 0.971 2.35 0.4 1.05", "82 Ga2Zn 0.977 2.31 0.9 0.82", "83 In2Ga2 0.967 2.11 0.6 1.90", "84 Ga2Zn 0.974 2.13 0.6 0.82", "85 GaZn3 0.987 1.69 1.0 1.04", "86 Ga2Zn 0.985 1.73 1.3 0.10", "87 Ga2Zn2 0.987 1.75 0.6 1.02", "88 Ga2Zn 0.974 1.99 0.7 0.88", "89 InZn2 1.001 1.53 0.9 0.05", "90 Ga3 0.977 2.29 0.4 1.46", "91 InGa2 0.997 1.80 0.4 1.18", "92 Ga2Zn 0.987 1.93 0.2 0.69", "93 Ga2Zn2 0.980 2.36 2.0 1.58", "95 InGaZn 0.974 2.20 0.4 0.76", "96 GaZn2 1.013 1.62 0.6 0.18", "97 InGa2Zn 1.022 1.67 0.9 1.20", "98 InGa2Zn 1.024 1.55 0.4 1.73", "99 InGa2 1.035 1.55 0.4 1.05", "100 InGaZn2 0.995 1.69 0.9 0.45", "101 Ga2Zn 0.982 2.00 0.7 1.06", "102 InGa2 0.990 1.68 1.1 0.32", "103 Ga2Zn 0.977 2.10 1.1 0.68", "104 Ga2Zn 1.005 1.84 0.6 1.14", "105 InGaZn 0.982 2.01 1.1 0.46", "106 InGaZn2 0.999 1.74 0.5 1.35", "107 In2Ga 0.971 1.95 0.2 0.84", "109 In3Zn 1.001 1.75 0.9 0.57", "110 GaZn2 0.974 2.27 0.6 0.86", "111 Ga2Zn 0.976 1.99 1.0 0.47", "112 Ga3 1.002 1.63 1.4 0.57", "113 Ga2Zn 0.968 2.47 0.4 0.86", "114 Zn4 0.969 2.24 1.0 0.90", "115 InGaZn 0.981 2.01 0.4 0.25", "116 Ga3Zn 1.008 1.66 0.7 1.52", "117 In2Ga 1.008 1.73 0.7 0.97", "118 Ga2Zn 0.982 1.96 1.0 1.25", "119 Ga3 1.003 1.71 0.3 1.42", "120 In2Ga 0.982 2.13 0.2 0.66", "121 InGaZn 0.974 2.14 0.2 0.50", "122 InGaZn 0.992 1.80 1.3 0.56", "123 Ga2Zn2 1.023 1.53 0.5 0.94", "124 InGaZn2 1.011 1.68 0.6 0.77", "125 GaZn2 1.011 1.67 0.4 0.08", "126 Ga2Zn 0.972 2.34 0.6 1.15", "127 InGa2Zn 0.969 2.12 0.8 1.11", "128 In2GaZn 0.983 2.00 1.0 0.81", "129 In2GaZn 0.978 1.90 0.4 1.19", "130 Ga2Zn 0.998 1.62 0.4 0.50", "131 InGaZn2 0.983 1.80 0.5 0.75", "132 In2Zn2 0.981 1.97 0.9 0.66", "133 In3Zn 0.976 2.14 0.7 1.10", "134 In2Ga 1.001 1.74 0.4 0.00", "135 Ga2Zn 1.008 1.73 0.3 1.14", "136 InGaZn 1.001 1.60 1.2 0.70", "137 Ga2Zn 0.994 1.86 0.9 1.06", "138 In2Zn 0.984 1.72 0.3 0.25", "139 InGaZn2 1.014 1.58 0.8 0.89", "140 Ga2Zn 0.968 2.43 0.4 1.20", "141 Ga2Zn 0.976 2.00 1.1 1.03", "142 InGa2 0.983 2.08 0.3 1.41", "143 InGaZn2 0.969 2.22 0.8 1.06", "144 InGaZn 0.997 1.64 0.4 1.10", "145 InGa2 0.972 2.44 1.0 0.90", "146 InGa2Zn 0.973 1.98 0.7 0.89", "147 GaZn2 0.986 2.17 0.9 1.00", "148 Ga2Zn 0.976 2.28 1.0 0.64", "149 Ga3Zn 0.997 1.61 0.5 1.41", "150 Ga2Zn 1.007 1.66 0.9 0.60", "151 Ga2Zn2 1.005 1.61 0.3 1.64", "152 Ga2Zn 0.978 1.99 0.2 1.56", "153 In2Zn2 0.988 1.67 1.1 0.66", "154 InGa2 1.007 1.68 0.3 1.26", "155 InGaZn 1.005 1.71 1.5 0.75", "156 InGa2 0.972 2.34 0.7 1.46", "157 Ga2Zn 0.990 2.01 0.9 0.57", "158 InGa2 0.973 2.15 0.3 0.72", "159 GaZn2 0.971 2.42 0.7 0.55", "160 In2Ga 1.033 1.52 0.3 0.67", "161 InGaZn 0.977 2.19 0.5 1.03", "162 Ga3 1.010 1.74 0.3 1.63", "163 InGa2Zn 0.984 1.73 0.8 1.15", "164 In2GaZn 0.986 1.90 1.0 1.33", "165 GaZn2 1.062 1.46 0.6 0.29", "166 Ga2Zn 0.976 2.03 0.4 0.62", "167 InGaZn 0.970 2.60 0.6 0.64"], "mean_eV": 0.9, "standard_deviation_eV": 0.4, "mean_by_metals_eV": {"GaZn2": "0.49 at 6 sites", "In2Ga": "0.63 at 5 sites", "InGaZn": "0.70 at 12 sites", "Ga2Zn": "0.89 at 25 sites", "InGaZn2": "0.91 at 7 sites", "InGa2": "1.05 at 10 sites", "In2GaZn": "1.11 at 3 sites", "Ga3": "1.20 at 5 sites", "InGa2Zn": "1.22 at 5 sites", "Ga2Zn2": "1.30 at 4 sites"}}, "O_on_which_no_minimum_was_kept": {"Ga2Zn": 2}, "cell's_gap_eV": {"r²SCAN": 1.63, "HSE06": 2.78, "DD-PBE0": 3.92, "HISS": 3.7, "HSE06, relaxed": 2.83}, "lowest_at_charge_+1": [{"site": "O 134 (In2Ga)", "its_metals_in_the_perfect_film_(and_how_many_O_each_has)": "Ga at 1.90 Å (5 O), In at 2.09 Å (5 O), In at 2.22 Å (6 O)", "hydrogen_is": "a hydroxyl", "hydrogen": [{"nearest_O_Å": 1.001, "next_O_Å": 1.74, "between_those_O_Å": 2.72, "nearest_O's_metals": "Ga at 2.16 Å (5 O), In at 2.23 Å (5 O), In at 2.41 Å (6 O)", "Bader_charge_e": 0.62}], "H's_wavenumbers_cm⁻¹": [3049, 1133, 986], "film's_change": {"furthest_move": "O by 0.39 Å"}, "atoms_within_3.5_Å_xyz": "H 0.00 0.00 0.00; O 0.73 0.67 -0.12; O -1.31 -0.98 0.59; Ga 2.08 -0.07 -1.64; In -0.36 2.59 -0.40; Zn -2.34 0.44 1.47; In 2.30 0.12 1.62; Ga -0.77 -2.03 1.98; O 0.69 0.16 -2.87; O 0.90 -1.35 2.49; O -2.20 2.21 0.72; O 3.22 -0.10 -0.21; Zn -2.93 -1.51 -0.50; O 0.70 -3.33 -0.23", "formation_energy_eV": {"r²SCAN": -0.91, "HSE06": -0.69, "DD-PBE0": -0.21, "HISS": -0.31, "HSE06, relaxed": -0.67}}, {"site": "O 89 (InZn2)", "its_metals_in_the_perfect_film_(and_how_many_O_each_has)": "Zn at 1.88 Å (4 O), Zn at 1.95 Å (4 O), In at 2.12 Å (5 O)", "hydrogen_is": "a hydroxyl", "hydrogen": [{"nearest_O_Å": 1.0, "next_O_Å": 1.53, "between_those_O_Å": 2.53, "nearest_O's_metals": "Zn at 2.00 Å (4 O), Zn at 2.06 Å (4 O), In at 2.26 Å (5 O)", "Bader_charge_e": 0.62}], "H's_wavenumbers_cm⁻¹": [2981, 1219, 1054], "film's_change": {"furthest_move": "O by 0.87 Å", "move_over_0.5_Å": "1 O and 1 Ga", "bonds_broken": "1 Ga–O", "bonds_made": "2 Ga–O"}, "atoms_within_3.5_Å_xyz": "H 0.00 0.00 0.00; O -0.58 -0.32 -0.75; O 0.70 0.50 1.27; Zn -0.35 -2.31 -0.76; In -2.24 1.09 -0.13; Ga 1.36 -1.12 1.78; Zn 0.07 0.46 -2.54; O 1.45 -2.25 0.30; In 2.09 1.76 0.10; O 1.40 1.71 -1.86; Ga -0.10 1.76 2.39; O -1.82 1.22 2.02; O -1.12 2.80 -0.47; O 3.14 -0.09 0.46; Ga 3.01 -1.59 -0.71; O -1.65 1.37 -2.76", "formation_energy_eV": {"r²SCAN": -0.86, "HSE06": -0.65, "DD-PBE0": -0.18, "HISS": -0.21, "HSE06, relaxed": -0.62}}], "lowest_H⁻_at_charge_−1,_from_157_starts": [{"hydrogen_is": "H on metal", "hydrogen": [{"nearest_O_Å": 2.605, "its_metals": "Ga at 1.60 Å (4 O)", "Bader_charge_e": -0.46}], "H's_wavenumbers_cm⁻¹": [1704, 795, 724], "film's_change": {"furthest_move": "O by 0.88 Å", "move_over_0.5_Å": "2 O, 1 Zn and 1 Ga", "bonds_broken": "1 In–O, 1 Ga–O and 1 Zn–O", "bonds_made": "1 In–O, 2 Ga–O and 2 Zn–O"}, "atoms_within_3.5_Å_xyz": "H 0.00 0.00 0.00; Ga -0.16 0.95 1.29; Zn 0.94 0.96 -2.01; Ga -2.08 -0.50 -1.20; O -1.05 -0.75 2.26; O -0.88 0.01 -2.50; Ga -0.91 -2.23 1.14; O -0.18 2.68 0.47; O -1.58 -2.14 -0.61; O 1.69 0.77 2.00; O -2.65 0.82 -0.02; O 2.35 1.47 -0.81; Ga 2.97 0.57 0.62; O 0.76 -2.97 1.22; O 3.11 -1.27 0.71", "formation_energy_eV": {"r²SCAN": 0.41, "HSE06": 0.33, "DD-PBE0": -0.12, "HISS": 0.14, "HSE06, relaxed": 0.31}, "notes": ["It came from the search at a single site, whose runs are in that one's record."]}, {"hydrogen_is": "H on metal", "hydrogen": [{"nearest_O_Å": 2.56, "its_metals": "In at 1.80 Å (4 O), Zn at 2.19 Å (4 O)", "Bader_charge_e": -0.39}], "H's_wavenumbers_cm⁻¹": [1408, 777, 496], "film's_change": {"furthest_move": "O by 2.12 Å", "move_over_0.5_Å": "1 O", "bonds_broken": "1 In–O", "bonds_made": "2 Ga–O"}, "formation_energy_eV": {"r²SCAN": 0.63, "HSE06": 0.38, "DD-PBE0": -0.13, "HISS": 0.0, "HSE06, relaxed": 0.34}, "notes": ["It came from the search at a single site, whose runs are in that one's record.", "The film doesn't go back once this form is undone, but in r²SCAN stays 0.29 eV over where it began, which could hide a gain of its own."]}, {"hydrogen_is": "H on metal", "hydrogen": [{"nearest_O_Å": 2.654, "its_metals": "Ga at 1.65 Å (4 O), Zn at 2.05 Å (4 O)", "Bader_charge_e": -0.48}], "H's_wavenumbers_cm⁻¹": [1549, 846, 783], "film's_change": {"furthest_move": "Zn by 0.76 Å", "move_over_0.5_Å": "1 Zn and 1 O", "bonds_broken": "1 In–O and 2 Zn–O", "bonds_made": "2 Zn–O"}, "atoms_within_3.5_Å_xyz": "H 0.00 0.00 0.00; Ga -0.42 0.83 1.36; Zn 0.63 0.91 -1.72; Ga -2.35 -0.53 -1.03; O -1.21 -0.03 -2.36; O -2.54 0.77 0.30; O 1.50 0.70 2.14; O -0.37 2.60 0.71; O -1.20 -0.70 2.36; O 2.16 1.54 -0.67; O -1.89 -2.18 -0.40; Ga -1.27 -2.28 1.35; Ga 2.81 0.63 0.74; O 0.45 -2.90 1.40; O 2.98 -1.20 0.85; O 1.46 -0.31 -3.01; Zn -1.72 2.82 -0.73; Zn 1.38 3.13 0.02; O -0.37 2.55 -2.28", "formation_energy_eV": {"r²SCAN": 0.67, "HSE06": 0.56, "DD-PBE0": 0.11, "HISS": 0.33, "HSE06, relaxed": 0.52}}, {"hydrogen_is": "H on metal", "hydrogen": [{"nearest_O_Å": 2.435, "its_metals": "Zn at 1.65 Å (3 O), Zn at 1.66 Å (4 O)", "Bader_charge_e": -0.46}], "H's_wavenumbers_cm⁻¹": [1760, 961, 602], "film's_change": {"furthest_move": "O by 1.29 Å", "move_over_0.5_Å": "1 O and 1 Ga", "bonds_broken": "1 In–O and 1 Zn–O", "bonds_made": "1 Ga–O"}, "atoms_within_3.5_Å_xyz": "H 0.00 0.00 0.00; Zn -0.34 1.41 -0.79; Zn -0.95 -1.02 0.90; O 0.37 0.48 -2.36; Ga 1.67 -0.67 -1.79; O 1.00 -1.13 2.11; O -1.43 0.30 2.26; O 2.65 0.20 -0.46; Ga 2.51 -0.36 1.32; O 0.97 2.71 -0.13; O -2.46 -1.56 -0.17; O 1.42 -2.35 -1.05; O -2.02 2.37 -0.94; Ga 0.15 0.05 3.38", "formation_energy_eV": {"r²SCAN": 0.68, "HSE06": 0.54, "DD-PBE0": 0.06, "HISS": 0.18, "HSE06, relaxed": 0.51}}], "level_(+1/−1)_with_H⁻_alone_at_−1,_from_the_conduction_edge_eV": {"r²SCAN": 0.66, "HSE06": 0.51, "DD-PBE0": 0.04, "HISS": 0.15, "HSE06, relaxed": 0.49}, "methods_agree_on_its_sign": true, "lowest_hydroxyls_beside_two_trapped_electrons_at_charge_−1,_from_388_starts": [{"hydrogen_is": "a hydroxyl", "hydrogen": [{"nearest_O_Å": 1.016, "next_O_Å": 1.47, "between_those_O_Å": 2.42, "nearest_O's_metals": "Zn at 1.98 Å (4 O), Ga at 2.08 Å (5 O), In at 2.21 Å (5 O)", "Bader_charge_e": 0.64}], "H's_wavenumbers_cm⁻¹": [2725, 1185, 1107], "film's_change": {"furthest_move": "O by 2.01 Å", "move_over_0.5_Å": "2 O", "bonds_broken": "1 In–O and 1 Zn–O", "bonds_made": "1 Ga–O"}, "atoms_within_3.5_Å_xyz": "H 0.00 0.00 0.00; O 0.02 -0.41 0.93; O 0.61 0.68 -1.16; Zn 1.41 0.89 1.48; Ga 1.50 -0.70 -1.92; Ga 0.16 -2.49 0.92; O -1.14 -2.44 -0.52; In -1.96 -0.50 1.91; O 2.06 -1.94 -0.64; Ga 0.40 2.28 -1.91; Zn -2.52 -1.46 -1.31; O -3.29 -0.29 0.28; O 0.18 -1.07 -3.22; O 2.15 2.52 0.82; O -2.53 0.27 -2.32; In -0.94 3.02 1.44; O -1.00 -2.29 2.43", "formation_energy_eV": {"r²SCAN": 0.46, "HSE06": 0.23, "DD-PBE0": -0.2, "HISS": 0.03, "HSE06, relaxed": 0.2}, "notes": ["Here, in r²SCAN, the highest filled level lies over the conduction edge or within 0.3 eV of it, so in a larger cell the band may take its electrons.", "It came from the search at a single site, whose runs are in that one's record.", "The film doesn't go back once this form is undone, but in r²SCAN stays 1.65 eV over where it began, which could hide a gain of its own."]}, {"hydrogen_is": "a hydroxyl", "hydrogen": [{"nearest_O_Å": 0.971, "next_O_Å": 2.32, "between_those_O_Å": 3.2, "nearest_O's_metals": "Ga at 1.96 Å (5 O), In at 2.20 Å (6 O), Zn at 2.44 Å (4 O)", "Bader_charge_e": 0.55}], "H's_wavenumbers_cm⁻¹": [3592, 1022, 682], "film's_change": {"furthest_move": "O by 2.02 Å", "move_over_0.5_Å": "3 O, 2 Zn and 1 In", "bonds_broken": "2 In–O and 1 Zn–O", "bonds_made": "2 Ga–O and 1 Zn–O"}, "atoms_within_3.5_Å_xyz": "H 0.00 0.00 0.00; O -0.85 -0.45 0.10; O 1.45 1.33 -1.22; Ga -0.71 -1.87 -1.25; In 0.85 1.16 1.89; In -2.34 1.17 0.07; Zn -0.44 -1.08 2.42; Ga 0.15 1.06 -2.53; O 1.03 -2.49 -0.53; O -0.15 -0.74 -2.65; O -1.34 1.80 -1.64; O -1.11 2.24 1.57; Zn 3.21 0.49 -1.03; O -2.35 -2.48 -0.58; Ga 1.52 3.09 -0.61", "formation_energy_eV": {"r²SCAN": 0.53, "HSE06": 0.25, "DD-PBE0": -0.24, "HISS": -0.04, "HSE06, relaxed": 0.22}, "notes": ["The film doesn't go back once this form is undone, but in r²SCAN stays 0.38 eV over where it began, which could hide a gain of its own."]}, {"hydrogen_is": "a hydroxyl", "hydrogen": [{"nearest_O_Å": 1.018, "next_O_Å": 1.61, "between_those_O_Å": 2.62, "nearest_O's_metals": "Ga at 1.96 Å (4 O), Zn at 1.99 Å (4 O), Zn at 2.13 Å (4 O)", "Bader_charge_e": 0.63}], "H's_wavenumbers_cm⁻¹": [2696, 1226, 1128], "film's_change": {"furthest_move": "O by 3.49 Å", "move_over_0.5_Å": "6 O, 1 Zn and 3 Ga", "bonds_broken": "1 In–O, 4 Ga–O and 3 Zn–O", "bonds_made": "5 Ga–O and 3 Zn–O"}, "atoms_within_3.5_Å_xyz": "H 0.00 0.00 0.00; O 0.12 0.01 -1.01; O -0.09 0.02 1.60; Ga 1.92 0.72 -1.31; Zn -1.63 1.23 1.43; Zn 0.13 -1.84 -1.74; O 1.77 1.84 0.26; Zn -1.56 0.71 -2.13; Zn 1.51 1.00 2.05; Ga 0.12 -1.76 2.09; O 1.65 -2.09 1.07; O -2.96 -0.02 0.67; O -1.76 2.40 -1.44; O -1.36 -2.65 1.53; In 0.00 3.40 -0.54; O -1.12 3.06 1.20; O 1.70 -1.36 -2.73", "formation_energy_eV": {"r²SCAN": 0.54, "HSE06": 0.34, "DD-PBE0": -0.06, "HISS": 0.24, "HSE06, relaxed": 0.31}, "notes": ["The film doesn't go back once this form is undone, but in r²SCAN stays 0.51 eV over where it began, which could hide a gain of its own."]}, {"hydrogen_is": "a hydroxyl", "hydrogen": [{"nearest_O_Å": 0.969, "next_O_Å": 2.36, "between_those_O_Å": 3.21, "nearest_O's_metals": "Zn at 1.93 Å (2 O), Zn at 1.98 Å (4 O)", "Bader_charge_e": 0.57}], "H's_wavenumbers_cm⁻¹": [3685, 939, 644], "film's_change": {"furthest_move": "O by 1.35 Å", "move_over_0.5_Å": "1 O and 1 Zn", "bonds_broken": "1 In–O and 2 Zn–O"}, "atoms_within_3.5_Å_xyz": "H 0.00 0.00 0.00; O -0.11 0.89 0.38; Zn -1.88 0.74 1.11; O 1.44 -1.48 -1.14; Zn -0.22 2.37 -0.93; O 1.35 -0.44 2.20; Ga 1.78 0.17 -1.93; O -2.60 -0.54 -0.14; O 0.39 1.28 -2.40; O -0.88 -2.33 1.46; Ga 2.60 0.48 1.18; O 2.71 1.06 -0.59; Ga -2.36 -1.97 -1.29; O -1.05 -2.06 -2.62", "formation_energy_eV": {"r²SCAN": 0.62, "HSE06": 0.3, "DD-PBE0": -0.18, "HISS": -0.03, "HSE06, relaxed": 0.27}}], "that_level_with_the_lower_of_H⁻_and_a_hydroxyl_beside_two_trapped_electrons_eV": {"r²SCAN": 0.66, "HSE06": 0.46, "DD-PBE0": -0.01, "HISS": 0.13, "HSE06, relaxed": 0.43}, "methods_agree_on_that_one's_sign": false, "notes": ["The defect was undone at 63 minima of charge +1, and the film gained under 0.05 eV at each."], "run_times": ["rough r²SCAN relaxations of a search, in our DFT code, 178 runs (168 to 169 atoms): 84 to 3,193 s each on 4 vCPUs (AMD EPYC, Intel Xeon).", "r²SCAN single points at the search's sites, with the search for lower states, in our DFT code, 4 runs (169 atoms): 82 to 96 s each on one H200.", "r²SCAN relaxation and single point, in our DFT code, 6 runs (169 atoms): 13 to 23 s each on one H200.", "single points in HSE06, DD-PBE0, HISS, with the search for lower states, in our DFT code, 17 runs (168 to 169 atoms): 36 to 56 s each on one H200.", "HSE06 relaxation and single point, in our DFT code, 7 runs (169 atoms): 21 to 38 s each on one H200.", "r²SCAN relaxation and single point, in our DFT code, 6 runs (168 to 169 atoms): 150 to 564 s each on 8 vCPUs (AMD EPYC, Intel Xeon).", "HSE06 relaxation and single point, in our DFT code, 3 runs (168 to 169 atoms): 20 to 36 s each on one H100.", "rough r²SCAN relaxations of a search, in our DFT code (168 atoms): 31 s on 8 vCPUs (AMD EPYC).", "single points in r²SCAN, HSE06, DD-PBE0, HISS, with the search for lower states, in our DFT code (168 atoms): 127 s on one H200.", "single points in HSE06, with the search for lower states, in our DFT code (168 atoms): 43 s on one H200.", "the whole cell's rough r²SCAN force constants, by finite differences, in our DFT code, 14 runs (169 atoms): 116 to 155 s each on one H200.", "r²SCAN relaxation and single point, in our DFT code, 2 runs (169 atoms): 14 s each on one H100.", "r²SCAN saddle search and single point, in our DFT code, 6 runs (169 atoms): 14 to 28 s each on one H200.", "HSE06 saddle search and single point, in our DFT code, 8 runs (169 atoms): 26 to 40 s each on one H200.", "r²SCAN saddle search and single point, in our DFT code, 2 runs (169 atoms): 14 to 16 s each on one H100.", "the molecule H₂ in each method, in our DFT code (2 atoms): 68 s on one H200.", "r²SCAN force constants by finite differences, in our DFT code, 8 runs (169 atoms): 13 to 16 s each on one H200.", "single points in HSE06, DD-PBE0, HISS, with the search for lower states, in our DFT code, 3 runs (169 atoms): 683 to 750 s each on 16 vCPUs (AMD EPYC).", "HSE06 relaxation and single point, in our DFT code, 2 runs (169 atoms): 453 to 476 s each on 16 vCPUs (AMD EPYC).", "r²SCAN force constants by finite differences, in our DFT code, 3 runs (169 atoms): 332 to 1,397 s each on 8 vCPUs (AMD EPYC, Intel Xeon)."]}